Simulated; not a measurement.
{"material": "HfO2 with Lu on 6.25% of the cation sites and Ta on 6.25% of the cation sites, stress-free", "wanted": "its permittivity, stiffness and piezoelectric constants", "series": ["Fluorite oxides with 2 Lu on cation sites and 2 Ta on cation sites, in a cell of 32 formula units, stress-free: the host changes", "HfO2 with 2 X on cation sites and 2 Ta on cation sites, in a cell of 32 formula units, stress-free: the element X changes", "HfO2 with n Lu on cation sites and n Ta on cation sites, in a cell of 32 formula units, stress-free: the number n changes"], "method": "Plane-wave PAW DFT in our DFT code, at 0 K, in a neutral periodic cell of 32 formula units, Hf28Lu2Ta2O64, with a smooth cutoff centred at 570 eV (510 in HSE06). Structures were searched with the learned potential PET-MAD, and relaxed on the forces of r²SCAN+rVV10. The cations are in one fixed quasi-random arrangement. The search for the tetragonal phase leans against forms in which Hf and Zr lose their eighth bond, so such a form can lie lower. The cell's edges are relaxed and its angles held, but for the monoclinic one. Values in r²SCAN, PBEsol, LDA and HSE06 are each relaxed again in that functional, on its own lattice. Gaps are between the last filled and the first empty level on four k-points that include Γ, after a search for lower electronic states. Optical permittivities and Born charges are by perturbation theory, on k-points that our DFT code refines. The ions' harmonic response, the stiffness and the Berry phases are by finite differences on the k-point (¼, ¼, ¼), and in HSE06 on those four points.", "definitions": "Permittivities are relative and at fixed strain, stiffnesses are at fixed field, and piezoelectric constants are the proper ones. All are those of one domain, with no part from moving walls, hopping defects or a change of phase. Axes 1, 2 and 3 are x, y and z, which lie along or near each cell's a, b and c. In the polar phase a is the long axis, and c points along the polarisation as counted from the fluorite structure. The tetragonal phase has a cell like the fluorite's, and its fourfold axis is that of its largest shift, which is usually a. d33f is along c, with the plane across it clamped. A mean is a third of the trace. The effective polar frequency is that at which one vibration with all the Born charges' strength would give the ions' part of the permittivity. The shifts are means along axis 3, for a field or a strain along it, and linearity is tested only there. Coordinations are Hoppe's effective ones.", "known_errors": ["Mean errors of r²SCAN+rVV10 against measurements at room temperature, with marks that were set beforehand: monoclinic and polar fluorites' static permittivity, 17% on 4 values (mark 25%); bulk yttria-stabilised zirconia's static permittivity, 21% on 4 values (mark 20%) and 44% on 1 change with doping, which misses; doped tetragonal and cubic films' static permittivity, 41% on 6 values (mark 25%), which misses; yttria-stabilised zirconia's optical permittivity, 9% on 1 value (mark 10%).", "For HfO2 and its alloys alone, the sizes were off by these amounts: static permittivity −31 to +145% (8 values).", "For ZrO2 and its alloys alone, the sizes were off by these amounts: static permittivity −11 to +27% (6 values); optical permittivity +9% (1 value).", "Laboratories differ by up to about half on these permittivities. Stiffnesses, piezoelectric constants, strained films and uncompensated vacancies weren't checked against measurements.", "Against denser k-meshes, in one or two doped cells, the semilocal permittivities, stiffnesses and e33 moved by 0.2% at most, and the shears' e by under 2%, but the one k-point splits tetragonal HfO2's two equal principal values by up to 6%.", "In 16 polar cells VASP, along our DFT code's patterns of shifts, differed on average by 2.9% in the ions' part of ε33, 3.7% in e33 and 0.6% in C33.", "In 3 doped hafnias, the standard deviation between two or three quasi-random arrangements was 0 to 2% in the monoclinic phase's mean static permittivity, 1 to 5% in the polar one's, 18 to 39% in the tetragonal one's and 7 to 43% in e33.", "In 5 doped zirconias, the standard deviation between two or three quasi-random arrangements was 0 to 1% in the monoclinic phase's mean static permittivity, 1 to 10% in the polar one's, 2 to 7% in the tetragonal one's and 3 to 32% in e33."], "doubts": ["Some of these results are doubtful; see the notes after them."], "phases": {"polar orthorhombic (Pca2₁)": {"mean_static_permittivity": {"r²SCAN+rVV10": 21.4, "r²SCAN": 22.1, "PBEsol": 22.7, "LDA": 21.5, "HSE06": 21.3}, "static_permittivity_11_22_33": {"r²SCAN+rVV10": [19.1, 23.4, 21.6], "r²SCAN": [19.6, 24.4, 22.4], "PBEsol": [20.4, 25.3, 22.5], "LDA": [19.4, 23.9, 21.1], "HSE06": [18.8, 23.3, 21.8]}, "mean_optical_permittivity": {"r²SCAN+rVV10": 4.77, "r²SCAN": 4.74, "PBEsol": 5.18, "LDA": 5.2, "HSE06": 4.44}, "e33_C_per_m2": {"r²SCAN+rVV10": -1.39, "r²SCAN": -1.27, "PBEsol": -1.32, "LDA": -1.45, "HSE06": -1.29}, "e31_C_per_m2": {"r²SCAN+rVV10": -1.63, "r²SCAN": -1.92, "PBEsol": -1.59, "LDA": -1.31, "HSE06": -1.95}, "e32_C_per_m2": {"r²SCAN+rVV10": -1.43, "r²SCAN": -1.46, "PBEsol": -1.39, "LDA": -1.34, "HSE06": -1.41}, "e15_C_per_m2": {"r²SCAN+rVV10": -0.23, "r²SCAN": -0.3, "PBEsol": -0.23, "LDA": -0.16, "HSE06": -0.31}, "e24_C_per_m2": {"r²SCAN+rVV10": 0.66, "r²SCAN": 0.65, "PBEsol": 0.7, "LDA": 0.73, "HSE06": 0.56}, "d33_pm_per_V": {"r²SCAN+rVV10": -2.1, "r²SCAN": -1.5, "PBEsol": -2.0, "LDA": -2.5, "HSE06": -1.6}, "d31_pm_per_V": {"r²SCAN+rVV10": -2.8, "r²SCAN": -4.0, "PBEsol": -2.9, "LDA": -1.6, "HSE06": -4.3}, "d32_pm_per_V": {"r²SCAN+rVV10": -1.8, "r²SCAN": -1.7, "PBEsol": -1.8, "LDA": -1.7, "HSE06": -1.4}, "d15_pm_per_V": {"r²SCAN+rVV10": -2.4, "r²SCAN": -3.2, "PBEsol": -2.5, "LDA": -1.6, "HSE06": -3.5}, "d24_pm_per_V": {"r²SCAN+rVV10": 6.8, "r²SCAN": 6.9, "PBEsol": 7.9, "LDA": 7.7, "HSE06": 5.8}, "d33f_pm_per_V": {"r²SCAN+rVV10": -3.48, "r²SCAN": -3.17, "PBEsol": -3.46, "LDA": -3.67, "HSE06": -3.17}, "C11_C22_C33_GPa": {"r²SCAN+rVV10": [401, 412, 399], "r²SCAN": [376, 410, 402], "PBEsol": [383, 393, 382], "LDA": [423, 413, 396], "HSE06": [368, 415, 407]}, "C23_C13_C12_GPa": {"r²SCAN+rVV10": [133, 118, 155], "r²SCAN": [132, 109, 143], "PBEsol": [130, 117, 150], "LDA": [139, 134, 170], "HSE06": [132, 105, 140]}, "C44_C55_C66_GPa": {"r²SCAN+rVV10": [97, 97, 139], "r²SCAN": [95, 91, 133], "PBEsol": [89, 90, 131], "LDA": [95, 100, 142], "HSE06": [97, 89, 132]}, "Hill_bulk_and_shear_moduli_GPa": {"r²SCAN+rVV10": [225, 119], "r²SCAN": [217, 115], "PBEsol": [217, 111], "LDA": [235, 118], "HSE06": [215, 116]}, "gap_eV": {"r²SCAN+rVV10": 4.22, "r²SCAN": 4.23, "PBEsol": 3.72, "LDA": 3.71, "HSE06": 5.42}, "lattice_constants_A": {"r²SCAN+rVV10": [5.233, 5.023, 5.048], "r²SCAN": [5.25, 5.034, 5.064], "PBEsol": [5.231, 5.022, 5.047], "LDA": [5.184, 4.981, 5.002], "HSE06": [5.248, 5.039, 5.067]}, "what_explains_them_in_r²SCAN+rVV10": {"volume_per_cation_site_A3": 33.17, "density_g_per_cm3": 10.534, "by_element": {"Lu": {"coordination": 6.8, "bond_A": 2.224, "bader_charge_e": 2.22, "mean_born_charge_e": 3.9, "shift_against_O_pm_per_MV_per_cm": 0.69, "shift_against_O_pm_per_percent_of_strain": -1.35}, "Hf": {"coordination": 6.8, "bond_A": 2.131, "bader_charge_e": 2.73, "mean_born_charge_e": 5.22, "shift_against_O_pm_per_MV_per_cm": 0.68, "shift_against_O_pm_per_percent_of_strain": -1.01}, "Ta": {"coordination": 6.6, "bond_A": 2.046, "bader_charge_e": 3.04, "mean_born_charge_e": 6.19, "shift_against_O_pm_per_MV_per_cm": 0.63, "shift_against_O_pm_per_percent_of_strain": -0.9}, "O": {"coordination": 3.4, "bond_A": 2.127, "bader_charge_e": -1.36, "mean_born_charge_e": -2.6}}, "largest_shear_stress_that_the_held_shape_leaves_GPa": 0.3, "anions'_mean_polar_shift_A": 0.286, "effective_polar_frequency_per_cm": 308, "ions'_part_of_the_permittivity_33": {"linear": 16.9, "between fields of ±1 MV/cm": 16.9}, "with_the_ions_clamped": {"e33_C_per_m2": 0.62, "C33_GPa": 452}, "ions'_part_of_e33_C_per_m2": {"linear": -2.01, "between strains of ±0.5%": -2.01}}}, "tetragonal (P4₂/nmc)": {"mean_static_permittivity": {"r²SCAN+rVV10": 44.5, "r²SCAN": 67.0, "PBEsol": 48.1, "LDA": 55.0, "HSE06": 41.2}, "static_permittivity's_principal_values": {"r²SCAN+rVV10": [19.4, 51.2, 62.8], "r²SCAN": [19.7, 61.3, 119.8], "PBEsol": [21.2, 56.3, 66.7], "LDA": [20.6, 67.0, 77.5], "HSE06": [19.0, 46.6, 58.0]}, "mean_optical_permittivity": {"r²SCAN+rVV10": 4.76, "r²SCAN": 4.73, "PBEsol": 5.18, "LDA": 5.24, "HSE06": 4.42}, "Hill_bulk_and_shear_moduli_GPa": {"r²SCAN+rVV10": [199, 58]}, "gap_eV": {"r²SCAN+rVV10": 4.29, "r²SCAN": 4.38, "PBEsol": 3.85, "LDA": 3.6, "HSE06": 5.74}, "lattice_constants_A": {"r²SCAN+rVV10": [5.183, 5.065, 5.06], "r²SCAN": [5.214, 5.074, 5.074], "PBEsol": [5.175, 5.064, 5.059], "LDA": [5.098, 5.021, 5.007], "HSE06": [5.231, 5.076, 5.081]}, "share_of_Hf_and_Zr_with_eight_bonds_of_those_that_vacancies_allow": {"r²SCAN+rVV10": 0.68, "r²SCAN": 0.61, "PBEsol": 0.68, "LDA": 1.0, "HSE06": 0.43}, "what_explains_them_in_r²SCAN+rVV10": {"volume_per_cation_site_A3": 33.21, "density_g_per_cm3": 10.522, "by_element": {"Lu": {"coordination": 7.5, "bond_A": 2.274, "bader_charge_e": 2.24, "mean_born_charge_e": 3.95, "shift_against_O_pm_per_MV_per_cm": 2.02}, "Hf": {"coordination": 6.6, "bond_A": 2.133, "bader_charge_e": 2.74, "mean_born_charge_e": 5.27, "shift_against_O_pm_per_MV_per_cm": 2.43}, "Ta": {"coordination": 5.1, "bond_A": 1.966, "bader_charge_e": 3.01, "mean_born_charge_e": 6.13, "shift_against_O_pm_per_MV_per_cm": 1.86}, "O": {"coordination": 3.2, "bond_A": 2.127, "bader_charge_e": -1.36, "mean_born_charge_e": -2.62}}, "largest_shear_stress_that_the_held_shape_leaves_GPa": 0.6, "anions'_mean_tetragonal_shift_along_a_b_c_A": [0.27, 0.07, 0.01], "effective_polar_frequency_per_cm": 199, "ions'_part_of_the_permittivity_33": {"linear": 55.5, "between fields of ±1 MV/cm": 57.3}}}, "monoclinic (P2₁/c)": {"mean_static_permittivity": {"r²SCAN+rVV10": 17.7, "r²SCAN": 18.1, "PBEsol": 18.7, "LDA": 17.8, "HSE06": 17.5}, "static_permittivity's_principal_values": {"r²SCAN+rVV10": [14.4, 18.6, 20.2], "r²SCAN": [14.8, 18.9, 20.6], "PBEsol": [15.2, 19.4, 21.4], "LDA": [14.4, 18.6, 20.5], "HSE06": [14.6, 18.0, 19.8]}, "mean_optical_permittivity": {"r²SCAN+rVV10": 4.62, "r²SCAN": 4.58, "PBEsol": 5.0, "LDA": 5.03, "HSE06": 4.29}, "Hill_bulk_and_shear_moduli_GPa": {"r²SCAN+rVV10": [186, 102]}, "gap_eV": {"r²SCAN+rVV10": 4.11, "r²SCAN": 4.09, "PBEsol": 3.58, "LDA": 3.58, "HSE06": 5.25}, "lattice_constants_A": {"r²SCAN+rVV10": [5.26, 5.093, 5.188], "r²SCAN": [5.297, 5.117, 5.185], "PBEsol": [5.274, 5.101, 5.178], "LDA": [5.214, 5.051, 5.146], "HSE06": [5.306, 5.131, 5.177]}, "what_explains_them_in_r²SCAN+rVV10": {"angles_deg": [90.0, 90.0, 99.2], "volume_per_cation_site_A3": 34.29, "density_g_per_cm3": 10.189, "by_element": {"Lu": {"coordination": 6.7, "bond_A": 2.214, "bader_charge_e": 2.21, "mean_born_charge_e": 3.86, "shift_against_O_pm_per_MV_per_cm": 0.45}, "Hf": {"coordination": 6.7, "bond_A": 2.126, "bader_charge_e": 2.72, "mean_born_charge_e": 5.15, "shift_against_O_pm_per_MV_per_cm": 0.5}, "Ta": {"coordination": 6.6, "bond_A": 2.044, "bader_charge_e": 3.04, "mean_born_charge_e": 6.2, "shift_against_O_pm_per_MV_per_cm": 0.56}, "O": {"coordination": 3.4, "bond_A": 2.124, "bader_charge_e": -1.36, "mean_born_charge_e": -2.57}}, "largest_shear_stress_that_the_held_shape_leaves_GPa": 0.6, "effective_polar_frequency_per_cm": 342, "ions'_part_of_the_permittivity_33": {"linear": 13.8, "between fields of ±1 MV/cm": 13.9}}}}, "changes": {"from": "HfO2, stress-free", "the polar phase's mean static permittivity": {"r²SCAN+rVV10": 0.5, "r²SCAN": 0.5, "PBEsol": 0.4, "LDA": 0.4, "HSE06": 0.5, "methods_agree_on_the_sign": "yes"}, "the polar phase's e33, in C/m²": {"r²SCAN+rVV10": 0.01, "r²SCAN": 0.0, "PBEsol": 0.02, "LDA": 0.02, "HSE06": 0.01, "methods_agree_on_the_sign": "too close to tell"}, "the polar phase's d33 with its plane clamped, in pm/V": {"r²SCAN+rVV10": -0.06, "r²SCAN": -0.07, "PBEsol": -0.04, "LDA": -0.03, "HSE06": -0.06, "methods_agree_on_the_sign": "too close to tell"}, "the tetragonal phase's mean static permittivity": {"r²SCAN+rVV10": -35.1, "r²SCAN": -55.1, "PBEsol": -37.3, "LDA": -1.2, "HSE06": -40.1, "methods_agree_on_the_sign": "yes"}, "the monoclinic phase's mean static permittivity": {"r²SCAN+rVV10": 0.4, "r²SCAN": 0.5, "PBEsol": 0.5, "LDA": 0.3, "HSE06": 0.5, "methods_agree_on_the_sign": "yes"}}, "r²SCAN+rVV10_structure_of_the_polar_phase": {"cell_A": [[10.467, 0.0, 0.0], [0.0, 10.045, 0.0], [0.0, 0.0, 10.096]], "fractional_positions": {"Lu": "0.9855 0.9915 0.9993; 0.4847 0.4948 0.4999", "Hf": "0.9828 0.9913 0.5000; 0.0161 0.7590 0.7493; 0.0149 0.7596 0.2502; 0.9849 0.4909 0.0001; 0.9845 0.4915 0.5002; 0.0171 0.2573 0.7478; 0.0183 0.2586 0.2496; 0.7665 0.9910 0.7517; 0.7666 0.9903 0.2496; 0.7356 0.7601 0.0027; 0.7325 0.7606 0.5022; 0.7667 0.4918 0.2487; 0.7323 0.2568 0.0019; 0.7347 0.2579 0.4987; 0.4834 0.9904 0.9993; 0.4845 0.9920 0.5022; 0.5148 0.7585 0.7482; 0.5162 0.7597 0.2497; 0.4834 0.4924 0.0002; 0.5147 0.2591 0.7499; 0.2654 0.9895 0.7503; 0.2640 0.9906 0.2478; 0.2330 0.7572 0.9984; 0.2326 0.7589 0.4989; 0.2663 0.4897 0.7497; 0.2671 0.4923 0.2505; 0.2323 0.2577 0.0006; 0.2350 0.2590 0.5005", "Ta": "0.7671 0.4902 0.7512; 0.5160 0.2597 0.2519", "O": "0.8648 0.8480 0.8710; 0.8812 0.8556 0.6246; 0.8673 0.8558 0.3763; 0.8755 0.8484 0.1290; 0.9308 0.5830 0.8123; 0.8122 0.5868 0.5771; 0.9322 0.5897 0.3204; 0.8146 0.5863 0.0669; 0.8600 0.3585 0.8717; 0.8829 0.3570 0.6263; 0.8659 0.3567 0.3754; 0.8837 0.3553 0.1238; 0.9296 0.0922 0.8099; 0.8136 0.0894 0.5663; 0.9315 0.0916 0.3198; 0.8094 0.0916 0.0731; 0.6176 0.8884 0.8753; 0.6318 0.9023 0.6256; 0.6172 0.8963 0.3754; 0.6310 0.8969 0.1246; 0.6872 0.6495 0.8150; 0.5679 0.6722 0.5716; 0.6824 0.6580 0.3224; 0.5677 0.6606 0.0682; 0.6195 0.3993 0.8727; 0.6430 0.3941 0.6303; 0.6156 0.3865 0.3683; 0.6305 0.3922 0.1261; 0.6788 0.1573 0.8255; 0.5645 0.1649 0.5675; 0.6783 0.1619 0.3146; 0.5598 0.1642 0.0763; 0.3675 0.8545 0.8751; 0.3827 0.8562 0.6257; 0.3670 0.8604 0.3746; 0.3844 0.8542 0.1239; 0.4344 0.5896 0.8191; 0.3097 0.5934 0.5740; 0.4303 0.5926 0.3099; 0.3148 0.5856 0.0654; 0.3688 0.3551 0.8776; 0.3782 0.3497 0.6281; 0.3696 0.3473 0.3689; 0.3876 0.3512 0.1281; 0.4339 0.0887 0.8178; 0.3155 0.0874 0.5657; 0.4380 0.0971 0.3136; 0.3148 0.0865 0.0661; 0.1220 0.8901 0.8704; 0.1315 0.8949 0.6237; 0.1152 0.8966 0.3742; 0.1372 0.8884 0.1280; 0.1792 0.6552 0.8204; 0.0614 0.6633 0.5662; 0.1823 0.6604 0.3193; 0.0625 0.6611 0.0671; 0.1149 0.3919 0.8753; 0.1316 0.3965 0.6246; 0.1186 0.3955 0.3758; 0.1345 0.3998 0.1249; 0.1833 0.1594 0.8195; 0.0662 0.1621 0.5675; 0.1848 0.1595 0.3193; 0.0693 0.1683 0.0740"}}, "notes_on_the_results": {"doubts": ["In r²SCAN+rVV10, r²SCAN, PBEsol and HSE06 the tetragonal cell has distorted with the cell's own period, and only 43 to 68% of the Hf and Zr that could have eight bonds keep them. That can halve its permittivity. The other methods are in a less distorted form.", "The methods disagree widely on the tetragonal phase's mean static permittivity: from 41.2 to 67.0."]}, "run_times": ["one phase's search with PET-MAD, and its r²SCAN+rVV10 relaxations in our DFT code, 3 runs (96 atoms): 202 to 640 s each on 4 vCPUs (AMD EPYC).", "one phase's search with PET-MAD, and its r²SCAN+rVV10 relaxations in our DFT code, 3 runs (96 atoms): 157 to 350 s each on 8 vCPUs (AMD EPYC).", "r²SCAN+rVV10 relaxations and responses to fields and strains, for 3 phases, in our DFT code (96 atoms): 3,501 s on 16 vCPUs (AMD EPYC).", "the phases relaxed again in r²SCAN, in our DFT code, with steps from PET-MAD (96 atoms): 261 s on 4 vCPUs (AMD EPYC).", "r²SCAN relaxations and responses to fields and strains, for 3 phases, in our DFT code (96 atoms): 1,856 s on 16 vCPUs (AMD EPYC).", "the phases relaxed again in PBEsol, in our DFT code, with steps from PET-MAD (96 atoms): 180 s on 4 vCPUs (AMD EPYC).", "PBEsol relaxations and responses to fields and strains, for 3 phases, in our DFT code (96 atoms): 1,959 s on 16 vCPUs (Intel Xeon).", "the phases relaxed again in LDA, in our DFT code, with steps from PET-MAD (96 atoms): 285 s on 4 vCPUs (AMD EPYC).", "LDA relaxations and responses to fields and strains, for 3 phases, in our DFT code (96 atoms): 1,490 s on 16 vCPUs (AMD EPYC).", "HSE06 relaxations and responses to fields and strains, for 3 phases, in our DFT code (96 atoms): 508 s on one H200."]}